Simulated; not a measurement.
{"formula": "BaPbPdF6", "space_group": "Aea2", "property": "electric field gradients and quadrupole couplings", "method": {"name": "r²SCAN", "program": "dft", "known_error": "In our tests on 74 crystals, 83 quadrupole couplings of various elements lay typically 10% from the measured ones, and within 25% four times in five, though small ones can be far off."}, "notes": ["The gradients are for atoms at rest. Vzz is the tensor's principal value of largest size. A coupling is the size of eQVzz/h, for the isotope's tabulated quadrupole moment Q (Stone, IAEA, INDC(NDS)-0833, 2021). A site's number counts its element's sites in the structure's order.", "Spin–orbit coupling is left out, which can move the gradients at and beside Pb. In our tests it moved some heavy elements' by next to nothing, and Bi's in Bi₂Se₃ by over half.", "We haven't compared a gradient at Pb with measurement, so the known error doesn't cover it.", "The remaining notes are on the crystal's structure and ground state.", "In our tests on compounds of Rh, Ir, Pd, Pt or Au with oxygen or a halogen, the gap in r²SCAN was typically 30 to 50% narrower than HSE06's, which may itself be too wide.", "With spin–orbit coupling a gap in r²SCAN is usually too narrow, so it needn't be nearer the real one than the gap without."], "structure": {"cell": {"a": 6.046, "b": 6.058, "c": 16.924}, "sites": [["Ba", "4a", 0, 0, 0], ["Pb", "4a", 0, 0, 0.3227], ["Pd", "4a", 0, 0, 0.665], ["F", "8b", 0.1608, 0.1604, 0.5807], ["F", "8b", 0.1631, 0.1622, 0.748], ["F", "8b", 0.2517, 0.2592, 0.4067]], "relaxed_in": "r²SCAN", "starting_structure": "a guess, made by putting other elements into another crystal's structure, and relaxing or resizing it with learned potentials"}, "values": {"sites": {"Ba": {"Vzz_1e21_V_per_m2": -1.64, "asymmetry": 0.44, "Vzz_axis": "at 37° to its shortest bond (to F)", "isotope": "137Ba", "quadrupole_coupling_size_MHz": 9.36, "highest_NQR_line_MHz": 4.83}, "Pb": {"Vzz_1e21_V_per_m2": 6.3, "asymmetry": 0.78}, "Pd": {"Vzz_1e21_V_per_m2": null}, "F1": {"Vzz_1e21_V_per_m2": 13.2, "asymmetry": 0.11}, "F2": {"Vzz_1e21_V_per_m2": 13.0, "asymmetry": 0.41}, "F3": {"Vzz_1e21_V_per_m2": 2.74, "asymmetry": 0.77}}}, "ground_state": {"method": "r²SCAN", "program": "dft", "energy_above_hull_meV_per_atom": 7, "magnetic_order": "none"}, "notes_on_the_results": {"notes": ["In 10²¹ V/m², Vzz comes out as −30.6 (asymmetry 0.04) at Pd. That isn't given as a value, since it's what is left of large parts that cancel, on which our codes have disagreed."]}, "run_times": {"this_property": ["r²SCAN single point with electric field gradients (18 atoms, 144 k-points): 70 s on 4 vCPUs (Intel Xeon)."]}}